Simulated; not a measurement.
{"material": "amorphous B₇₈N₂₂ at 2.094 g/cm³", "family": "covalent amorphous films", "design": {"base": "B", "second": "N", "second_percent": 22, "third": null, "third_percent": 0, "fourth": null, "fourth_percent": 0, "packing": 72}, "nominal_atomic_percent": {"B": 78.0, "N": 22.0}, "method": "Learned potentials (NEPs) cooled 6 melts of about 100 atoms (starting temperature 3100 to 3300 K) at 6.8 to 28 K/ps, at the design's density. Of several coolings of each, the amorphous one of lowest energy was annealed by the learned potential PET-MAD. The amorphous ones were 5 from NEP89. r²SCAN+rVV10 then relaxed each glass's atoms at 0 K. Springs hindered gas molecules from forming while it was hot, and where there is Si they also hinder any O from bonding to C or H. The density is an input. So fast a quench leaves far more dangling bonds than a real film has, and the composition may really crystallise or unmix. VASP then calculated the cells in r²SCAN+rVV10 at one k-point, without spin. A cell counts as relaxed if no force is over 0.15 eV/Å. A learned potential proposes how the ions follow a strain or a field, and directions in which it slides are pinned. That can leave one cell's modulus a fifth too high. The moduli are Voigt's averages, an upper bound. Neighbours are counted within 0.4 Å of the sum of their covalent radii but not across four-membered rings, and their means are over the atoms other than hydrogen. The mean bond length averages each kind of bond's median, and leaves out bonds to hydrogen. The formation energy is from the elements' crystals and molecules, whose runs had their own cutoff and k-meshes, with no correction. The electrons' responses are plain r²SCAN's. The spectrum is of independent electrons on a finer mesh, with the empty bands raised by HSE06's shift. The index is at 633 nm, from ε∞ in a finite field, with that spectrum's dispersion. A defect's absorption can pull a cell's index below √ε∞.", "check_against_measurements": {"summary": "Against measurements on deposited films, at their measured densities, this method's mean error, and its root-mean-square error in a change, were: Young's modulus 15% high and 31% (9 cases, and 4 with no value); index 31% high and 76% (10 cases, and 7 with no value); dielectric constant κ 4% low and 23% (13 cases, and 1 with no value). Over amorphous materials of all sorts, they were 1% high and 2% for 50 bond lengths, and 1% high and 13% for 53 coordination numbers. The index did no better than predicting no change. No formation energy or thermal conductivity was compared.", "properties": {"Young's modulus": {"bar": "missed, with an error in a change of 31%, against a bar of 22% and 143% for predicting no change", "least_change_taken_as_resolved": "37%"}, "dielectric constant κ": {"bar": "missed, with an error in a change of 23%, against a bar of 15% and 40% for predicting no change", "least_change_taken_as_resolved": "27%"}, "mean bond length": {"bar": "missed, with an error in a change of 2.7% among films, against a bar of 2% and 22% for predicting no change", "least_change_taken_as_resolved": "4%"}, "mean coordination number": {"bar": "missed, with an error in a change of 13% (15% among films), against a bar of 10% and 69% for predicting no change", "least_change_taken_as_resolved": "17%"}}, "failed": {"refractive index": "an error in a change of 76%, against a bar of 3.5% and 18% for predicting no change"}}, "caution": "Some of these results are doubtful; see the notes after them.", "density_g_per_cm3": {"mean": 2.094, "standard_error": 0.0, "cells": 5}, "youngs_modulus_gpa": {"mean": 224.155, "standard_error": 4.619, "cells": 5}, "mean_coordination": {"mean": 4.472, "standard_error": 0.028, "cells": 5}, "mean_bond_length_angstrom": {"mean": 1.684, "standard_error": 0.003, "cells": 5}, "formation_energy_ev_per_atom": {"mean": -0.227, "standard_error": 0.009, "cells": 5}, "pressure_gpa": {"mean": -1.982, "standard_error": 0.73, "cells": 5}, "reuss_lower_bound_on_youngs_modulus_gpa": 193.513, "neighbours": {"B": {"B": {"number": 3.969, "median_distance_angstrom": 1.783}, "N": {"number": 0.882, "median_distance_angstrom": 1.46}}, "N": {"B": {"number": 3.127, "median_distance_angstrom": 1.46}}}, "notes_on_the_results": {"known_limit": "A later test found that the cells of amorphous B₇₈N₂₂ at 2.094 g/cm³ (a packing of 72) have partly unmixed. On average, B is 95% of the atoms in a cell's richer half and 56% in the other, where a random mix would give about 85% and 71%. The means over the cells may therefore depend on their size, and needn't be a uniform film's. ", "remarks": ["1 of the 6 melts ended with crystallites or stacked layers, and is left out.", "Cell 1 gave no response to a field. The electrons didn't reach self-consistency.", "Cell 2 gave no response to a field. Its ε∞ was very uneven or far too large, as a level in the gap can make it, and is left out.", "Cell 3 gave no response to a field. Its ε∞ was very uneven or far too large, as a level in the gap can make it, and is left out.", "HSE06's highest filled and lowest empty levels at Γ, which may be a defect's, lie 0.70, 0.82, 0.67, 1.21 eV apart in the cells. It puts the six levels on each side of the gap 0.57 eV further apart, on average, than r²SCAN does."]}, "run_times": ["melt and quenches on learned NEPs in LAMMPS, and an anneal on PET-MAD-S 1.6, 6 runs (100 atoms): 4,740 to 4,944 s each on 4 vCPUs (AMD EPYC).", "r²SCAN+rVV10 relaxation in VASP, 5 runs (100 atoms): 334 to 574 s each on 16 vCPUs (AMD EPYC).", "r²SCAN response to a field in VASP, with no result: 3,418 s on 16 vCPUs (AMD EPYC).", "r²SCAN+rVV10 elastic constants in VASP, 5 runs (100 atoms): 503 to 1,050 s each on 16 vCPUs (AMD EPYC, Intel Xeon).", "HSE06 levels in VASP, 4 runs (100 atoms): 46 to 73 s each on 16 vCPUs (AMD EPYC, Intel Xeon).", "r²SCAN optical spectrum in VASP, 4 runs (100 atoms): 182 to 330 s each on 16 vCPUs (AMD EPYC).", "r²SCAN response to a field in VASP, 3 runs (100 atoms): 569 to 1,330 s each on 16 vCPUs (AMD EPYC, Intel Xeon).", "r²SCAN+rVV10 force constants in VASP, with no result: 187 s on 16 vCPUs (Intel Xeon).", "r²SCAN+rVV10 force constants in VASP, 2 runs (100 atoms): 360 to 481 s each on 16 vCPUs (Intel Xeon)."]}